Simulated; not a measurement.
{"material": "amorphous SiO₂/largely crystalline HfO₂ with an oxide layer of 50% Li and 50% Mg", "family": "dipole layers between amorphous silica and largely crystalline hafnia", "design": {"dopant": "Li", "codopant": "Mg", "share": 50}, "added_cations_1e14_per_cm2": {"Li": 3.63, "Mg": 3.63}, "method": "Learned potentials made this structure. NEP89 quenched the two films, and PET-MAD relaxed them, and then, with every mass set to 25 u, melted the middle of the stack at 5000 K, held it at 3200 K for 4.5 ps, cooled it to 1400 K in 9 ps and then to 100 K, and relaxed it. r²SCAN at 500 eV (PAW, Γ point, dipole correction) then relaxed it for up to 12 steps, towards 0.12 eV/Å. Atoms tagged 0 stayed where the potentials put them, and those tagged 2 moved as one body. The undoped stacks' and crystalline oxides' values were calculated beforehand in the DFT code, with the same PAW files. A threshold shift is the vacuum step of a blank, which is the same stack with a layer of HfO₂, less this stack's.", "check_against_measurements": "This method missed its check: for six elements, differences between mean shifts were 0.32 V off, where 0.25 was allowed and predicting no change gives 0.44. That supports a large change's direction, and not its size. The other quantities are unchecked. No measured shift was compared for Li.", "limits": "There is no silicon channel, gate metal or fixed charge, and the layer was put at the interface by hand. The potentials have no explicit long-range electrostatics. PET-MAD's energies favour large dipoles more than r²SCAN's do, so it probably exaggerates differences between layers. The slab's free faces can set its gap. The melt's height is fixed by an assumed volume for each oxide, which the added thickness mostly repeats.", "note": "This is one small glass. Its step scatters from glass to glass by 0.6 to 1.2 V, depending on the layer, so only the mean of many is a prediction. A state's shares are as the DFT code divides it among the atoms, and another division would give other shares.", "zero_of_the_shifts": "The blank only adds HfO₂ to HfO₂, which should shift nothing, yet its vacuum step lies 0.26 ± 0.05 V from that of the stack with no layer, for an unknown cause. So the zero of these shifts is unsure by about that much, and those from the blank were mostly more negative than the measured ones.", "threshold_shift_of_all_cells_V": {"mean": -0.678, "standard_error": 0.085, "cells": 128, "mean_from_the_stack_with_no_layer": -0.414}, "r2SCAN": {"vacuum_step_hafnia_less_silica_eV": -1.143, "slab_gap_eV": 3.814, "highest_filled_state_shares": {"O": 0.96, "Si": 0.03, "Hf": 0.0, "Li": 0.0, "Mg": 0.01}, "lowest_empty_state_shares": {"O": 0.4, "Si": 0.0, "Hf": 0.6, "Li": 0.0, "Mg": 0.0}, "threshold_shift_V": 0.409, "largest_force_left_eV_per_angstrom": 0.083, "dopants": {"Li": {"effective_coordination_number": 3.4, "oxygen_bond_angstrom": 2.007, "share_of_its_oxygens_on_Si": 0.5, "share_of_its_oxygens_on_Hf": 0.69}, "Mg": {"effective_coordination_number": 3.66, "oxygen_bond_angstrom": 1.972, "share_of_its_oxygens_on_Si": 1.0, "share_of_its_oxygens_on_Hf": 0.09}}, "Si_O_Si_bridges": 40, "oxygens_on_one_Si": 16, "O_O_bonds": 0}, "structure_from_the_learned_potentials": {"cell_angstrom": [10.5, 10.5, 28.0], "elements": "O O Si O O O O O O O Si O O O Si Si O O Si Si O O Si Si O O Si O Si Si O Si Si Si Si Si O Si Si O Si O Si O O O O O Si O O O O O O Si O O O O O O O Si O O Si O O O O O O Hf Hf Hf O O O Hf O O O O O Hf O O O Hf Hf Hf O O O Hf O O O O O Hf O O O O O O O Hf O O O O Hf O Hf O O Hf Hf O O O Hf O O O O O Hf O Hf Hf Hf Hf O Hf O O O Hf O Hf Li Li O O O O O Mg Mg Mg Mg Li Li O", "tags": "10100010110100101111011010000011100011111111101011110000100000100001011122112221211122111112122221211212212122121111121221112222222111121112222111111111111111", "positions_angstrom": [[8.482, 9.055, 10.132], [10.096, 2.97, 6.235], [0.994, 9.444, 11.478], [10.276, 7.886, 8.358], [8.275, 9.634, 7.714], [0.673, 5.413, 7.476], [7.427, 3.579, 10.421], [6.567, 9.819, 5.569], [1.212, 6.174, 9.875], [6.61, 0.006, 10.945], [7.968, 6.648, 6.584], [4.512, 9.514, 16.957], [10.433, 0.871, 7.779], [6.603, 4.826, 8.576], [5.725, 6.393, 15.386], [10.237, 1.318, 6.224], [2.615, 2.297, 13.404], [8.047, 2.671, 13.076], [8.151, 0.154, 10.619], [2.246, 5.364, 10.928], [8.426, 7.992, 5.728], [4.041, 1.824, 11.293], [4.092, 1.705, 13.007], [3.906, 7.888, 8.134], [3.558, 6.286, 11.098], [9.047, 0.356, 5.6], [1.273, 0.52, 8.61], [5.052, 3.951, 6.754], [8.095, 9.594, 6.102], [8.754, 8.41, 8.666], [6.526, 6.234, 10.987], [3.732, 7.88, 11.121], [3.248, 2.502, 10.014], [2.573, 0.771, 6.07], [4.541, 2.48, 7.205], [5.128, 10.182, 6.235], [2.318, 8.534, 11.504], [9.39, 2.04, 12.494], [9.237, 7.79, 13.229], [9.171, 6.135, 13.03], [7.328, 5.236, 10.001], [4.896, 8.29, 12.13], [1.43, 1.246, 13.694], [2.825, 4.016, 10.228], [1.346, 5.092, 12.182], [2.347, 10.496, 7.506], [9.105, 0.54, 11.894], [4.578, 6.407, 7.985], [8.84, 2.944, 9.877], [9.836, 2.993, 11.203], [8.863, 5.662, 10.078], [8.451, 1.38, 9.572], [7.896, 7.128, 8.153], [5.435, 1.147, 6.917], [3.135, 2.264, 6.409], [9.962, 4.317, 7.197], [7.69, 8.154, 12.862], [4.354, 2.448, 8.811], [2.32, 7.533, 7.895], [6.473, 6.124, 6.226], [8.878, 5.3, 6.473], [1.109, 0.936, 5.389], [4.182, 8.427, 9.634], [0.96, 6.769, 8.37], [9.624, 3.639, 8.644], [4.681, 8.892, 7.12], [5.628, 5.337, 7.377], [1.94, 1.736, 9.441], [3.78, 10.468, 5.311], [10.326, 8.502, 12.17], [0.003, 2.029, 13.654], [0.839, 10.004, 9.898], [5.735, 5.771, 20.679], [6.99, 2.269, 22.26], [8.64, 4.292, 17.366], [5.377, 2.256, 18.496], [8.458, 5.773, 20.865], [5.736, 2.27, 20.678], [5.698, 0.52, 22.635], [3.387, 7.517, 17.171], [5.696, 7.526, 22.634], [4.518, 7.498, 15.134], [6.873, 0.825, 18.487], [9.905, 7.609, 18.81], [0.443, 4.022, 22.627], [9.574, 7.521, 21.153], [9.659, 8.014, 14.795], [9.856, 9.493, 16.896], [2.34, 5.894, 16.952], [3.033, 0.413, 16.65], [8.449, 0.532, 17.273], [6.992, 9.268, 22.26], [9.795, 4.117, 19.071], [3.21, 2.272, 20.874], [5.738, 9.266, 20.677], [9.572, 4.021, 21.152], [0.444, 0.521, 22.627], [6.814, 3.687, 18.028], [8.46, 9.27, 20.866], [5.068, 5.756, 16.777], [9.783, 0.449, 19.047], [4.322, 7.524, 21.165], [7.707, 6.112, 17.998], [8.139, 7.519, 22.683], [2.884, 4.021, 22.687], [4.858, 7.506, 18.819], [5.696, 4.024, 22.635], [4.512, 4.062, 19.051], [8.137, 4.021, 22.679], [1.735, 9.27, 22.26], [10.017, 5.83, 16.851], [0.442, 7.521, 22.627], [6.03, 5.265, 14.263], [4.198, 0.257, 13.693], [5.908, 5.564, 18.581], [4.438, 0.498, 19.102], [0.513, 2.306, 18.608], [0.486, 5.765, 20.671], [7.394, 1.415, 15.772], [1.736, 5.769, 22.259], [6.991, 5.771, 22.26], [2.007, 7.57, 18.819], [1.648, 0.56, 15.146], [9.549, 2.328, 17.219], [9.573, 0.522, 21.154], [3.208, 9.274, 20.874], [2.883, 0.522, 22.689], [3.208, 5.773, 20.873], [0.482, 2.269, 20.672], [8.139, 0.52, 22.682], [4.324, 0.522, 21.166], [1.727, 0.697, 18.128], [8.735, 7.618, 16.779], [0.684, 9.207, 18.486], [5.766, 9.488, 18.535], [4.324, 4.024, 21.163], [1.692, 3.848, 18.344], [6.927, 2.971, 14.617], [5.281, 2.634, 13.525], [0.485, 9.266, 20.672], [8.456, 2.27, 20.866], [1.737, 2.271, 22.259], [2.882, 7.521, 22.688], [0.907, 5.794, 18.412], [0.566, 9.284, 15.407], [9.698, 5.349, 14.724], [1.315, 0.164, 12.489], [4.134, 2.094, 16.921], [2.007, 8.963, 16.738], [7.47, 9.062, 17.581], [7.137, 7.163, 15.63], [4.771, 8.987, 13.892], [10.108, 5.371, 11.471], [6.623, 8.449, 11.24], [7.115, 6.152, 12.866], [3.233, 4.147, 17.304], [5.924, 1.78, 10.562], [8.283, 4.222, 15.438]]}, "structure_after_r2SCAN": {"cell_angstrom": [10.5, 10.5, 28.0], "elements": "O O Si O O O O O O O Si O O O Si Si O O Si Si O O Si Si O O Si O Si Si O Si Si Si Si Si O Si Si O Si O Si O O O O O Si O O O O O O Si O O O O O O O Si O O Si O O O O O O Hf Hf Hf O O O Hf O O O O O Hf O O O Hf Hf Hf O O O Hf O O O O O Hf O O O O O O O Hf O O O O Hf O Hf O O Hf Hf O O O Hf O O O O O Hf O Hf Hf Hf Hf O Hf O O O Hf O Hf Li Li O O O O O Mg Mg Mg Mg Li Li O", "tags": "10100010110100101111011010000011100011111111101011110000100000100001011122112221211122111112122221211212212122121111121221112222222111121112222111111111111111", "positions_angstrom": [[8.464, 9.095, 10.105], [10.096, 2.97, 6.235], [1.015, 9.562, 11.441], [10.276, 7.886, 8.358], [8.275, 9.634, 7.714], [0.673, 5.413, 7.476], [7.377, 3.581, 10.389], [6.567, 9.819, 5.569], [1.198, 6.209, 9.887], [6.525, 0.041, 10.788], [7.968, 6.648, 6.584], [4.444, 9.834, 16.62], [10.433, 0.871, 7.779], [6.603, 4.826, 8.576], [5.532, 6.684, 15.149], [10.237, 1.318, 6.224], [2.464, 2.541, 13.188], [7.874, 2.801, 12.945], [8.082, 0.193, 10.562], [2.237, 5.407, 10.944], [8.426, 7.992, 5.728], [3.974, 1.854, 11.227], [3.963, 1.943, 12.917], [3.906, 7.888, 8.134], [3.506, 6.376, 11.164], [9.047, 0.356, 5.6], [1.273, 0.52, 8.61], [5.052, 3.951, 6.754], [8.095, 9.594, 6.102], [8.754, 8.41, 8.666], [6.5, 6.288, 10.937], [3.729, 7.962, 11.146], [3.199, 2.564, 9.966], [2.573, 0.771, 6.07], [4.541, 2.48, 7.205], [5.128, 10.182, 6.235], [2.369, 8.713, 11.539], [9.222, 2.132, 12.441], [9.214, 7.965, 13.074], [9.186, 6.316, 12.933], [7.299, 5.244, 10.001], [4.908, 8.415, 12.118], [1.305, 1.489, 13.546], [2.839, 4.096, 10.186], [1.317, 5.11, 12.176], [2.347, 10.496, 7.506], [8.944, 0.612, 11.892], [4.578, 6.407, 7.985], [8.794, 2.965, 9.843], [9.778, 3.024, 11.165], [8.837, 5.653, 10.062], [8.436, 1.4, 9.518], [7.896, 7.128, 8.153], [5.435, 1.147, 6.917], [3.135, 2.264, 6.409], [9.962, 4.317, 7.197], [7.688, 8.313, 12.676], [4.354, 2.448, 8.811], [2.32, 7.533, 7.895], [6.473, 6.124, 6.226], [8.878, 5.3, 6.473], [1.109, 0.936, 5.389], [4.186, 8.436, 9.631], [0.96, 6.769, 8.37], [9.624, 3.639, 8.644], [4.681, 8.892, 7.12], [5.628, 5.337, 7.377], [1.9, 1.797, 9.39], [3.78, 10.468, 5.311], [10.347, 8.616, 12.057], [-0.163, 2.175, 13.591], [0.854, 10.018, 9.858], [5.579, 6.159, 20.354], [6.834, 2.657, 21.935], [8.513, 4.629, 17.046], [5.262, 2.631, 18.169], [8.302, 6.161, 20.541], [5.579, 2.657, 20.353], [5.542, 0.908, 22.31], [3.242, 7.858, 16.906], [5.54, 7.914, 22.31], [4.311, 7.762, 14.899], [6.744, 1.173, 18.248], [9.747, 7.981, 18.487], [0.287, 4.409, 22.302], [9.418, 7.909, 20.828], [9.574, 8.288, 14.626], [9.732, 9.872, 16.609], [2.167, 6.269, 16.644], [2.987, 0.759, 16.432], [8.323, 0.884, 17.024], [6.836, 9.656, 21.935], [9.656, 4.489, 18.755], [3.054, 2.66, 20.55], [5.582, 9.654, 20.352], [9.416, 4.409, 20.827], [0.288, 0.908, 22.303], [6.671, 4.049, 17.668], [8.304, 9.658, 20.542], [4.878, 6.062, 16.537], [9.637, 0.836, 18.743], [4.166, 7.912, 20.84], [7.576, 6.457, 17.698], [7.983, 7.907, 22.358], [2.728, 4.409, 22.362], [4.719, 7.871, 18.525], [5.54, 4.411, 22.31], [4.388, 4.421, 18.745], [7.981, 4.409, 22.354], [1.578, 9.658, 21.935], [9.883, 6.157, 16.549], [0.286, 7.909, 22.303], [5.87, 5.499, 14.098], [4.077, 0.551, 13.717], [5.785, 5.921, 18.289], [4.272, 0.866, 18.739], [0.403, 2.677, 18.289], [0.33, 6.153, 20.346], [7.175, 1.771, 15.599], [1.58, 6.157, 21.934], [6.835, 6.159, 21.935], [1.848, 7.92, 18.55], [1.549, 0.885, 15.01], [9.428, 2.688, 16.912], [9.417, 0.91, 20.829], [3.051, 9.662, 20.55], [2.727, 0.91, 22.365], [3.052, 6.161, 20.548], [0.326, 2.657, 20.348], [7.983, 0.908, 22.357], [4.168, 0.91, 20.841], [1.604, 1.06, 17.875], [8.586, 7.964, 16.51], [0.558, 9.593, 18.18], [5.645, 9.856, 18.225], [4.168, 4.412, 20.838], [1.567, 4.224, 18.043], [6.751, 3.302, 14.432], [5.11, 2.944, 13.353], [0.328, 9.654, 20.348], [8.3, 2.658, 20.541], [1.58, 2.659, 21.934], [2.726, 7.909, 22.363], [0.752, 6.157, 18.114], [0.471, 9.62, 15.184], [9.79, 5.585, 14.587], [1.22, 0.348, 12.391], [4.028, 2.487, 16.595], [1.904, 9.33, 16.503], [7.34, 9.431, 17.276], [6.932, 7.496, 15.356], [4.751, 9.304, 13.807], [10.102, 5.43, 11.434], [6.559, 8.506, 11.096], [7.119, 6.341, 12.816], [3.102, 4.545, 16.958], [5.825, 1.795, 10.414], [8.196, 4.543, 15.116]]}, "run_times": ["melt and quench of 2 cells with the learned potential PET-MAD, 64 runs (158 atoms): 2,810 to 4,881 s each on 4 vCPUs (AMD EPYC, Intel Xeon).", "r²SCAN relaxation, 128 runs (158 atoms): 86 to 916 s each on 16 vCPUs (AMD EPYC, Intel Xeon).", "HSE06 single point, 4 runs (158 atoms): 367 to 1,049 s each on 16 vCPUs (AMD EPYC, Intel Xeon)."]}